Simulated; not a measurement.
{"film": "amorphous SnO₂", "defect": "an oxygen vacancy", "series": "Oxygen vacancies in amorphous SnO₂, from site to site", "method": "Plane-wave PAW DFT in our DFT code, at the one k-point (¼, ¼, ¼) and at the film's own fixed lattice. r²SCAN found the structures, with the middle of a smooth cutoff at 330 eV in the searches and then at 540 eV. HSE06, DD-PBE0 and HISS are single points at those structures, at 510 eV. DD-PBE0 has 1/ε∞ = 0.259 of exact exchange, by the film's calculated ε∞, and HISS is a double range-separated hybrid. An even number of electrons was relaxed without spin, and then tested for a lower magnetic state in r²SCAN, but in the hybrids only at saddles with a narrow gap. \"HSE06, relaxed\" is no single point, but has each structure converged again in HSE06. At each charge DFT relaxed starting structures about the site, and for a full shell that stayed there a learned potential proposed more. The lowest form at the site was taken, which needn't be the lowest in the cell. Where hops were searched, it then settled, step by step, into any lower minimum that it reaches with its electrons kept, either over less than 0.2 eV or, if that minimum is no hop away, by a way no higher than its lowest hop. Values are for the settled form unless they say otherwise. A vacancy lies at that O site of the perfect film which is left over when all O are matched to those by the least movement, so it can move while trapped electrons stay on some of the same metals. An ionised one often settles at another site, and its main level then includes that move. Annealing, which wasn't done, would let an ionised one find lower sites and the glass close up further about it, and so raise its levels. Where no other start held two electrons, some moved metals or an O by 1 to 3 Å to make room for them, and how fast such a form arises is unknown. A formation energy has the Fermi level at the conduction edge, counts O from ½O₂ and H from ½H₂ at rest, and has Kumagai and Oba's correction for a charge's images. A level (q/q′) is the Fermi level at which those charges tie. Levels are counted from the same method's conduction edge in the perfect cell, with its atoms at rest, so a negative one is in the gap and a positive one in the band. That edge is at Γ, from a 2×2×2 mesh. Electrons that spread over more than a quarter of the atoms are the band's, and give no value. Atoms' shares and charges, lengths and harmonic wavenumbers are r²SCAN's. A free energy adds the ideal gas and three modes for each atom that comes or goes, and no other change in the film's vibrations or edges. To see whether the glass itself had relaxed, each full shell's form was undone, with any missing O put back in the best of up to 25 holes. A form one hop away wasn't, and may include such a gain. It's the end of one of the lowest few hops, and others may end lower. A metal counts as bonded to O and to H within 2.6 and 2.35 Å for Sn. A bond to O is broken or made if it passes that by 0.15 Å on both sides. Coordinates are in Å from the O, the vacant site, the H or the middle of two H.", "film's_making": "The film is modelled by 6 cubic and periodic cells of 156 atoms, with no surface and no hydrogen of their own. They're fully oxidised (Sn at +4), so no cation dopes them, and they have no carriers. A learned potential cooled each from a melt, at 30 K/ps from 1,900 to 700 K, at no pressure. r²SCAN relaxed the cells to zero pressure, though a cube keeps a shear stress, mostly of 1 to 2 GPa, and aged them: it put a vacancy (neutral, and +2) or a proton at each O, or a hydride beside each metal atom, relaxed, undid that and relaxed again, and kept forms that were over 0.04 eV lower with no O–O or metal–metal bond. A wider search can still find lower ones. A sputtered or ALD film isn't made so, and its structure may differ.", "known_errors": "A random sample of defects was repeated, across some tens of amorphous oxides of In or Sn with various other cations. At the same structures, 34 r²SCAN levels differed in VASP by 0.03 eV, and 70 formation energies by 0.05 (root mean squares; 2 and 4% of the gap). From each method's conduction edge, 136 levels lay on average 0.53 eV higher in r²SCAN than in the RPA with G₀W₀'s edge, and 0.38 higher in HSE06 (20 and 14% of G₀W₀'s gap). DD-PBE0's and HISS's differed from the RPA's by 2 and 4% of it (root mean squares), though their gaps are 19 and 23% wider. None of those was a one-electron level, or that of a hydroxyl's own search. The following tests are of the same methods in amorphous In–Ga–Zn oxides, and not in this film. At 34 sites r²SCAN's search was repeated with twice the effort and another seed. Of their 60 forms, 49 kept their energy within 0.05 eV. Seven came out lower, by up to 0.4 eV (about 30% of r²SCAN's gap), and four higher, by up to 0.75. Forms in five compositions were relaxed again in cells eight times as large, in r²SCAN at the lower cutoff and with no new search. Some bare vacancies then gave their electrons to the band, and fell by 0.4 to 1.5 eV (30% of r²SCAN's gap or more), so the small cell can hold forms that a film wouldn't. They were all three neutral ones whose filled level lay within 0.3 eV of the conduction edge, three of 13 from there to 0.7, and seven of nine at +1 within 0.6, but none of 13 deeper forms. With electrons kept at the defect, 39 levels moved by 0.05 eV (root mean square; 4% of that gap), and 81 formation energies by 0.06, but 20 others, in which more than five atoms move over 0.5 Å, by 0.18 (15%). Where the ionised vacancy barely stays at its site, how far it settles depends on the search. ", "lab_check": "Nothing that this method gives for defects in this film has been checked against measurements. Against six measured amorphous oxides with Sn or Mg, HSE06's gaps were on average 31% too narrow, and HISS's and DD-PBE0's 12 and 15% off (root mean squares). What follows is of the same method in oxides of In, Ga and Zn alone. We found no measured thermodynamic level or formation energy of this defect in an amorphous film, so those and their trends with composition are unchecked. In crystalline ZnO, each method makes the vacancy deep, with no stable +1 charge, as is observed. Its filled level's depth there was 32% (1.0 eV) less than its absorption peak's energy in HSE06, which misses our bar of 0.8 eV, and 9 to 11% less in DD-PBE0 and HISS. With no bar set, 53 neutral vacancies' filled levels in amorphous InGaZnO₄ were compared with the mean optical depths of states in two sorts of transistor, which were put down to vacancies only by comparison with DFT. On average HSE06's were 17 and 31% too shallow, DD-PBE0's 36 and 13% too deep, and HISS's within 15%. HSE06's gap of amorphous InGaZnO₄ is 21% under measured ones, and DD-PBE0's and HISS's are 8 to 9% over.", "cell": {"atoms": "Sn52 O104", "side_Å": 12.62, "film's_density_g/cm³": 6.41}, "site": "cell 4, site 80 (Sn3), an O that was chosen at random, apart from its cell's others", "that_O_in_the_perfect_film": {"its_metals_(and_how_many_O_each_has)": "Sn at 2.12 Å (5 O), Sn at 2.13 Å (6 O), Sn at 2.21 Å (6 O)", "electron's_potential_energy_over_the_mean_at_O_eV": -0.25, "atoms_within_3.5_Å_xyz": "O 0.00 0.00 0.00; Sn -0.43 1.19 1.70; Sn 1.19 1.40 -1.06; Sn -1.25 -0.78 -1.64; O 0.24 2.57 0.40; O -0.09 0.54 -2.62; Sn 0.43 -2.81 -0.13; O -1.55 -2.40 -0.43; O 0.54 -2.02 -2.08; O -2.92 -0.31 -0.54; O 2.70 0.29 -1.62; O 2.72 0.67 1.48; O -0.04 -0.04 3.18; O 2.38 -2.12 -0.12; O -0.02 -2.64 1.83; O -2.33 1.77 1.37; O -2.18 2.15 -1.48"}, "cell's_gap_eV": {"r²SCAN": 1.07, "HSE06": 2.07, "DD-PBE0": 2.85, "HISS": 3.06, "HSE06, relaxed": 2.15}, "calculated_static_permittivity_in_the_correction": 13.4, "notes": ["At charge +1, in r²SCAN and HSE06, the highest filled level lies over the conduction edge or within 0.6 eV of it, so in a larger cell the band may take its electrons.", "At charge 0, in r²SCAN, the highest filled level lies over the conduction edge or within 0.3 eV of it, so in a larger cell the band may take its electrons.", "At charge 0, r²SCAN's search found a way under 0.2 eV high on which it gives electrons to the conduction band."], "note_on_the_runs": "A run of rough relaxations has up to four, with the time of all and the steps of the longest.", "run_times": ["rough r²SCAN relaxations of a search, in our DFT code, 49 runs (155 to 156 atoms): 75 to 2,926 s each on 4 vCPUs (AMD EPYC, AMD EPYC 9755, Intel Xeon).", "relaxations with a learned potential, and not DFT, 2 runs (155 atoms): 8 to 10 s each on one shared H100.", "r²SCAN relaxation and single point, in our DFT code, 6 runs (155 to 156 atoms): 145 to 428 s each on 8 vCPUs (AMD EPYC, AMD EPYC 9755).", "single points in HSE06, DD-PBE0, HISS, with the search for lower states, in our DFT code, 5 runs (155 to 156 atoms): 34 to 127 s each on one H100.", "HSE06 relaxation and single point, in our DFT code, 5 runs (155 to 156 atoms): 19 to 65 s each on one H100.", "the molecule O₂ in each method, in our DFT code (2 atoms): 82 s on one H200.", "r²SCAN force constants by finite differences, in our DFT code (156 atoms): 222 s on 8 vCPUs (AMD EPYC).", "single points in r²SCAN, HSE06, DD-PBE0, HISS, with the search for lower states, in our DFT code (156 atoms): 102 s on one H100.", "single points in HSE06, with the search for lower states, in our DFT code (156 atoms): 34 s on one H100."]}